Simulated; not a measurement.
{"formula": "MoO2Br2", "space_group": "Cc", "property": "relaxed structure and formation energy", "method": {"name": "r²SCAN+rVV10", "program": "dft", "known_error": "On layered crystals in our tests, it missed measured formation enthalpies by 0.08 eV per atom and volumes by 1.9% on average. Its competing phases and elements may have used any of our builds. Put on one zero, their energies agreed within 0.13 meV per atom in nine of ten, but about one magnetic run in fifty ended in another state."}, "notes": ["The hull is built from a list of measured and predicted phases of these elements, in the same method. Most of those were relaxed by a learned potential and then loosely by DFT, which in a few left the potential's cell as it was.", "In our tests the cohesive energies of 22 transition metals missed by 0.4 eV per atom on average, and a compound carries its elements' errors in proportion.", "A label such as O1 counts that element's sites, in the structure's order.", "The formation energy is relative to bcc Mo, O₂ molecules and solid Br₂.", "Our list of phases has no other structure of this formula, so none was compared.", "The gap in r²SCAN+rVV10 is typically 20 to 30% too narrow, by our tests."], "caution": "Some of these results are doubtful; see the notes after them.", "values": {"formation_energy_eV_per_atom": -1.421, "energy_above_hull_meV_per_atom": 0, "cohesive_energy_eV_per_atom": 4.35, "band_gap_eV": 1.52, "gap_is_direct": false, "least_direct_gap_eV": 1.53, "density_g_per_cm3": 4.27, "volume_Å3_per_atom": 22.37, "magnetic_order": "none", "dimensions_of_bonding": 2, "is_polar": true, "nearest_neighbours_Å": {"Mo–O": 1.72, "Mo–Br": 2.46}, "neighbours": {"Mo": "4 O (2 at 1.72 to 1.74 and 2 at 2.12 to 2.20 Å, the nearest two 102° apart) and 2 Br at 2.46 Å [MoO₄Br₂ octahedron, uneven bonds, angles 78 to 102°]", "O1": "2 Mo at 1.74 and 2.12 Å (179° apart)", "O2": "2 Mo at 1.72 and 2.20 Å (171° apart)", "Br1": "1 Mo at 2.46 Å", "Br2": "1 Mo at 2.46 Å"}, "shortest_distances_of_other_pairs_Å": {"Mo–Mo": 3.86}, "lowest_mixture_of_other_formulas": [{"formula": "MoOBr4", "space_group": "I4", "share_of_atoms": 0.6, "formation_energy_eV_per_atom": -0.917, "structure_is_from": "OQMD"}, {"formula": "MoO3", "space_group": "P2_1/c", "share_of_atoms": 0.4, "formation_energy_eV_per_atom": -2.093, "structure_is_from": "the Materials Project"}], "energy_above_that_mixture_meV_per_atom": -33}, "measured": ["Measured on MoO2Br2 (phase not stated): formation enthalpy -150.4 kcal/mol (298 K).", "Measured on MoO2Br2 (phase not stated): formation enthalpy -1.304 eV/atom (298 K)."], "structure": {"cell": {"a": 15.43, "b": 3.91, "c": 7.65, "beta": 104.21}, "sites": [["Mo", "4a", 0, 0.0686, 0], ["O", "4a", 0, 0.0111, 0.7742], ["O", "4a", 0, 0.4927, 0.5197], ["Br", "4a", 0.1611, 0.0198, 0.6227], ["Br", "4a", 0.3389, 0.4805, 0.9632]], "relaxed_in": "r²SCAN+rVV10", "before_relaxation": {"source": "a calculated one from the Materials Project", "space_group": "Cc", "cell": {"a": 15.824, "b": 3.928, "c": 7.703, "beta": 103.91}, "sites": [["Mo", "4a", 0, 0.0652, 0], ["O", "4a", 0.0001, 0.0109, 0.7766], ["O", "4a", 0.0001, 0.4994, 0.5205], ["Br", "4a", 0.1567, 0.0265, 0.6216], ["Br", "4a", 0.3435, 0.4741, 0.9669]]}}, "notes_on_the_results": {"notes": ["A learned potential took the relaxation's first steps, and DFT finished it. Its relaxation looked for no distortion of lower symmetry, except any that an order of spins or orbitals brings. A separate calculation of its harmonic phonons, in the same method, gave an imaginary mode. That may mean that the crystal would distort at 0 K. These values are for the structure as given.", "Through its 4 O and 2 Br, Mo shares corners with 4 Mo (Mo–O–Mo 171 to 179°).", "The strongest bonds, judged by their lengths, form layers, and the shortest contact between those is Br–Br at 3.75 Å.", "The MoO₃ in the mixture lies 22 meV per atom below a measured form, which is in space group Pnma (COD 9014987).", "No moments survive from a start with parallel spins.", "The band gap is indirect, from Γ to the zone-boundary point k = (1, 0, 0). The least direct gap lies at Γ. Here k is in the reciprocal axes of the conventional cell."]}, "run_times": {"relaxation_and_ground_state": ["r²SCAN+rVV10 single point (10 atoms, 36 k-points, spin-polarised): 10 s on 4 vCPUs (AMD EPYC).", "r²SCAN+rVV10 relaxation (10 atoms, 36 k-points, 8 steps): 19 s on 4 vCPUs (AMD EPYC).", "r²SCAN+rVV10 relaxation (10 atoms, 160 k-points, 2 steps): 9 s on 16 vCPUs (AMD EPYC).", "r²SCAN+rVV10 single point with band energies (10 atoms, 36 k-points, bands at 109 k-points): 9 s on 16 vCPUs (AMD EPYC).", "r²SCAN+rVV10 single point with band energies (10 atoms, 36 k-points, bands at 32 k-points): 12 s on 4 vCPUs (AMD EPYC).", "Together these used 7.5 vCPU-minutes."]}}